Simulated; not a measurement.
{"formula": "NiPtSi2", "space_group": "P2_1/m", "property": "surface energy and work function", "of": {"face": "(1 0 0)", "terminations": ["half a plane of Si, with Si at 0.73 Å and 2 Ni at 1.58 Å beneath it as cut", "half a plane of Si, with 2 Pt at 1.07 Å beneath it as cut"]}, "method": {"name": "r²SCAN on a slab", "program": "dft", "known_error": "In our r²SCAN tests, work functions were 0.2 eV too low on average and up to 0.7 (37 faces of 16 crystals), and five elements' mean surface energies within 21% of measurement; compounds' are untested."}, "notes": ["The slab has no spin, so any moment that Ni would take up at the face is left out.", "The surface stress is rough: in our test on one face of a metal, it went from 0.8 to 1.9 N/m with the mesh and the thickness.", "The cut leaves half of one plane on each side, and a face that ends in a whole plane can have very different values.", "The slab's two sides differ, so its energy and stress are their means, and any pair of numbers is in the order of the terminations.", "The slab is bare and stoichiometric. A learned potential (PET-OMat) chose its cut and starting positions, from which r²SCAN relaxed it, with its middle held. A reconstruction may have been missed, and no other thickness was tried.", "The values leave out spin–orbit coupling."], "values": {"mean_surface_energy_J_per_m2": 2.08, "work_function_eV": [4.79, 5.03], "mean_tensile_surface_stress_averaged_over_directions_N_per_m": 2.6, "outer_atoms_move_out_from_slab_middle_A": [{"Si": -0.19}, {"Si": -0.3}]}, "structure": {"cell": {"a": 5.298, "b": 3.489, "c": 5.858, "beta": 90.32}, "sites": [["Ni", "2e", 0.0045, 0.25, 0.3078], ["Pt", "2e", 0.5011, 0.25, 0.1994], ["Si", "2e", 0.1608, 0.25, 0.918], ["Si", "2e", 0.7023, 0.25, 0.5812]], "relaxed_in": "r²SCAN", "starting_structure": "an ordered model of a disordered alloy, made by putting other elements into a structure from the Materials Project or the Crystallography Open Database and relaxing it with the learned potential PET-OMat", "slab": {"atoms": 48, "thickness_A": 15.9, "surface_cell": {"a": 6.82, "b": 6.82, "gamma": 61.5}}}, "ground_state": {"method": "r²SCAN", "program": "dft", "energy_above_hull_meV_per_atom": 0, "magnetic_order": "none"}, "notes_on_the_results": {"notes": ["The cut breaks 22.0 Pt–Si (2.42 to 2.60 Å), 9.8 Ni–Pt (2.71 to 2.74 Å) and 7.3 Ni–Si (2.27 to 2.42 Å) bonds per nm², for the two new faces together.", "Another cut of this face gives 2.04 J/m², as the mean of its two sides."]}, "run_times": {"this_property": ["The learned potential PET-OMat, first guess at the structure, which DFT may not use (8 atoms): 7 s on 4 vCPUs (Intel Xeon).", "The learned potential PET-OMat, screening and relaxations of candidate slabs, 3 runs (at most 112 atoms): from 45 s (1 face) to 2.8 min (14 faces) on 16 vCPUs, summing to 4.4 min.", "r²SCAN relaxation in a fixed cell, 4 runs (cell with vacuum): from 42 s (32 atoms, 36 k-points, 5 steps) to 89 s (48 atoms, 42 k-points, 7 steps) on 16 vCPUs (AMD EPYC), summing to 4.2 min.", "r²SCAN single point, 8 runs: from 22 s (8 atoms, 2,080 k-points) to 1.7 min (48 atoms, 88 k-points, cell with vacuum) on 16 vCPUs (AMD EPYC), summing to 6.8 min.", "Together these used 4.1 vCPU-hours.", "These runs were for 4 cuts of its faces together."]}}